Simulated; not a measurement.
{"formula": "Ag3PO4", "space_group": "R3c", "property": "piezoelectric response", "method": {"name": "r²SCAN, from the Berry phases and stresses of strained cells, the Born charges and the vibrations at Γ, at 0 K", "program": "dft", "known_error": "In our tests of r²SCAN on three crystals like wurtzite, d₃₃ was 2 to 20% from the measured one, and a soft crystal's coefficients, or those whose electrons' and atoms' parts largely cancel, can be much further off."}, "notes": ["The coefficients are the independent ones of one domain, in Voigt's notation, with x along a and y in the plane of a and b. e is for a held strain, and d for a free crystal. Both change sign in the inverted crystal.", "The remaining notes are on the crystal's structure and ground state.", "r²SCAN puts Cu's and Ag's filled d levels too high, so such a compound's gap is typically 0.8 to 1.5 eV too narrow, and can close."], "caution": "Some of these results are doubtful; see the notes after them.", "structure": {"cell": {"a": 8.51, "c": 10.457}, "sites": [["Ag", "18b", 0.0337, 0.2652, 0], ["P", "6a", 0, 0, 0.2318], ["O", "6a", 0, 0, 0.0815], ["O", "18b", 0.087, 0.1984, 0.2785]], "relaxed_in": "r²SCAN", "starting_structure": "a calculated one from the Alexandria database"}, "values": {"largest_longitudinal_e_C_per_m2": 0.48, "largest_longitudinal_d_pC_per_N": 23.4, "largest_shear_d_pC_per_N": null, "size_of_hydrostatic_d_pC_per_N": 5.1, "largest_longitudinal_g_mV_m_per_N": 165, "largest_thickness_coupling_k2_percent": 1.8, "largest_shear_thickness_coupling_k2_percent": 10.7, "largest_clamped_film_e31f_C_per_m2": 0.76, "largest_harvesting_figure_GPa": 4.5, "e_C_per_m2": {"e15": 0.04, "e22": 0.39, "e31": 0.38, "e33": 0.45}, "d_pC_per_N": null, "elastic_constants_GPa": {"C11": 105, "C12": 82.1, "C13": 72.0, "C33": 89.1, "C44": 15.6, "C14": 5.3}}, "ground_state": {"method": "r²SCAN", "program": "dft", "energy_above_hull_meV_per_atom": 10, "magnetic_order": "none"}, "notes_on_the_results": {"notes": ["Strain coefficients, for a free crystal, as calculated but too unsure to count: d₁₅ = 17.0, d₂₂ = 21.3, d₃₁ = 0.3 and d₃₃ = 4.6 pC/N.", "The longitudinal e is largest in size along (x, y, z) = (0.00, 0.91, 0.42), at +0.48 C/m². Of that, −0.34 comes from the electrons with the atoms held, and +0.82 from the atoms' shifts, to which the vibration at 975 cm⁻¹ (57% O and 43% P, by kinetic energy) gives +0.42.", "A plate's most nearly longitudinal thickness vibration has a coupling k² of up to 1.8%, with the plate's normal along (x, y, z) = (0.00, 0.92, 0.39). Along it, the static permittivity with the cell held is 14.6, and the stiffness against stretching is 98 GPa. A shear thickness vibration's k² is up to 10.7%, with the normal along a. Its motion is along (x, y, z) = (0.00, 0.80, −0.60), with an e of 0.34 C/m² in size and a stiffness at zero field of 7.8 GPa. The static permittivity along that normal is 13.8.", "In a film that its substrate holds in the plane, the transverse coefficient e₃₁,f, which is the charge on its faces for a stretch in the plane, is up to 0.76 C/m² in size, with the film's normal along (x, y, z) = (0.00, −0.98, 0.18). With that normal, e₃₁,f is +0.76 C/m² for a stretch along (x, y, z) = (1.00, 0.00, 0.00), against +0.28 for one across that. Of the +0.76, −0.54 comes from the electrons with the atoms held, and +1.30 from the atoms' shifts, to which the vibration at 975 cm⁻¹ (57% O and 43% P, by kinetic energy) gives +0.72. The harvesting figure e₃₁,f²/ε is up to 4.5 GPa, with the normal along (x, y, z) = (0.00, −0.99, 0.14), where e₃₁,f is 0.75 C/m² in size and the film's relative permittivity is 14.2.", "The strain coefficients d are too unsure to count one by one, since together they would change by more than a quarter with C₁₁, C₂₂, … C₆₆ each 1 GPa stiffer and the vibrations stiffer by their likely error. Most of that change comes from the vibrations, the lowest of which is at 28 cm⁻¹. So stiffened, the largest shear coefficient would be 34.3 pC/N. The largest longitudinal d is less sensitive, and is 23.4 pC/N in size, with the field along (x, y, z) = (0.00, 0.97, 0.24). A plate's largest voltage coefficient g is less sensitive, and is 165 mV m/N in size, with the field along (x, y, z) = (0.00, 0.98, 0.21). The hydrostatic coefficient, which is the polarisation that an equal pressure on all sides gives, is less sensitive, and is 5.1 pC/N in size. For a field along the polar axis, in whichever sense gives the larger result, the least of the three principal strain coefficients is 0.3 pC/N. That is no further from zero than its error of 0.8 pC/N, so its sign isn't settled.", "Those oversensitive figures came out as follows: the largest shear coefficient 45.8 pC/N.", "The remaining notes are on the crystal's structure and ground state.", "The crystal lies 10 meV per atom above another structure of this formula, one built by analogy with a form of Ag₃VO₄, in space group C2/c."]}, "run_times": {"this_property": ["r²SCAN DFPT Γ-point phonons, permittivity and Born charges with their ground state (16 atoms, 108 k-points, further k-points of its own for the field's response): 1.9 min on 16 vCPUs (AMD EPYC).", "r²SCAN single point with Berry-phase polarisation (16 atoms, 6×6×6 k-mesh): 25 s on 4 vCPUs (Intel Xeon).", "r²SCAN single point with Berry-phase polarisation, 4 runs (16 atoms, 6×6×6 k-mesh): 13 to 37 s each on 16 vCPUs, summing to 82 s.", "Together these used 53 vCPU-minutes."]}}